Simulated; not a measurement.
{"formula": "YbCd6", "space_group": "I23", "property": "sound speeds, the Debye temperature, and rough estimates of the thermal conductivity", "method": {"name": "Christoffel's equation for sound, starting from the crystal as relaxed in PBEsol", "program": "dft", "in_general": "The elastic constants, from strained cells in the ground state's own method, give the speeds and the Debye temperature. Cahill's model gives the conductivity of a glass, and Slack's formula a rough one for the crystal, with no scattering calculated and the anharmonicity guessed from Poisson's ratio. In our test on 51 measured crystals, with r²SCAN's elastic constants, Slack's was typically off by a factor of 2.6, either way. The ground state's own program gives the stresses. Our own scripts fit the elastic constants to them, and apply the published formulas.", "caveats": ["In the real crystal, the Cd₄ tetrahedron at the centre of each cluster takes several orientations at random. Here they all have the same idealised one, with corners on the threefold axes."]}, "caution": "Some of these results are doubtful; see the notes after them.", "structure": {"cell": {"a": 15.416}, "sites": [["Yb", "24f", -0.0017, 0.1877, 0.3002], ["Cd", "24f", -0.0004, 0.2391, 0.0929], ["Cd", "8c", 0.4341, 0.4341, 0.4341], ["Cd", "24f", 0.2002, 0.1173, 0.3396], ["Cd", "8c", 0.1572, 0.1572, 0.1572], ["Cd", "24f", -0.0013, 0.4043, 0.3438], ["Cd", "12d", 0.4066, 0, 0], ["Cd", "8c", 0.8285, 0.8285, 0.8285], ["Cd", "24f", 0.7995, 0.884, 0.6548], ["Cd", "12e", 0.1873, 0, 0.5]], "relaxed_in": "PBEsol", "starting_structure": "one of 1971 from the Crystallography Open Database, in which we moved one misplaced Cd site"}, "values": {"longitudinal_sound_speed_of_a_polycrystal_in_km/s": null, "shear_sound_speed_of_a_polycrystal_in_km/s": null, "Debye_mean_of_the_sound_speeds_in_km/s": null, "highest_sound_speed_in_any_direction_in_km/s": null, "lowest_sound_speed_in_any_direction_in_km/s": null, "acoustic_impedance_of_a_polycrystal_in_MRayl": null, "Debye_temperature_from_the_elastic_constants_in_K": null, "least_lattice_thermal_conductivity_at_300_K_by_Cahill's_model_in_W/(m_K)": null, "lattice_thermal_conductivity_at_300_K_by_Slack's_formula_in_W/(m_K)": null}, "notes_on_the_results": {"notes": ["Sound, from the elastic constants by the DFT code's PBEsol: there are no speeds to give.", "Stiffness: a strain of about 2% moves atoms by up to 0.69 Å, too far for the stresses to be taken as linear in it, so there are no reliable elastic constants. The crystal is very soft along that motion, or unstable. Atoms of the site Cd2 move furthest, one of them roughly along [110], under the strain ε₃ = −2%, ε₆ = +3%.", "A linear fit to the stresses all the same gives, in GPa, C₁₁ = 104, C₁₂ = 39.4, C₄₄ = 19.1 (atoms relaxed under strains of about 2%). Hill's mean of those gives a bulk modulus of 60.9 GPa and a shear modulus of 23.6 GPa. These numbers may be far off, and don't count as results."]}, "run_times": {"this_calculation": ["PBEsol relaxation in a fixed cell for the elastic constants, 2 runs (84 atoms, 4×4×4 k-mesh, 9 steps): 3.1 to 4.6 h each on 32 vCPUs (Intel Xeon)."]}}